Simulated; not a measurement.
{"material": "amorphous Sr₀.₆Ca₀.₄O₁ on GaN", "family": "amorphous insulators on GaN and silicon carbide", "design": {"channel": "GaN", "host": "Sr", "guest": "Ca", "share": 0.4, "nitrogen": 0}, "what": "one periodic stack of amorphous Sr₀.₆Ca₀.₄O₁ and GaN(0001), with two interfaces", "formula": "Ca22Ga120Sr33H18N120O64", "method": "Quenched from the melt with the learned potential PET-MAD, and partly relaxed in r²SCAN with the channel's inner planes held. The barriers use this stack's line-up, HSE06 edges for the channel, and dielectric-dependent PBE0 edges for the vibrating glass. The channel is two mirrored halves, whose backs are capped with hydrogen and face each other across a gap.", "check_against_measurements": {"summary": "Barriers for holes were compared with 18 photoemission values from three groups, mostly of simple oxides on GaN. A change of insulator within one group's values was 0.63 eV off, against 1.03 eV for predicting no change, but among the metal oxides alone it was hardly better than predicting no change. Barriers for electrons failed the same check (1.6 eV off, no better than no change), and oxynitrides, the interface's own dipole and the other properties are unchecked.", "properties": {"barrier for holes": {"bar": "missed, with an error in a change of 0.63 eV, where 0.5 was allowed and predicting no change gives 1.03", "least_change_taken_as_resolved": "0.65 eV"}}, "failed": {"barrier for electrons": "an error in a change of 1.63 eV, against a bar of 0.50 and 1.60 for predicting no change"}}, "known_limit": "Against 12 measured cases on GaN and SiC, ten of this method's conduction edges were within about 0.8 eV, as often high as low. MgO's was about 3 eV too low, and that of an oxide of Al and Ti 1.5 eV too high. So a change in the barrier for electrons between insulators was no better than predicting none.", "caveats": ["By our own rule, a cell is partly crystallised if its cations' strongest Bragg peak is over half a perfect crystal's. Glassy ones have 0.15 to 0.4 of it, and some lie between.", "The hybrid's gaps of these glasses can miss those of real films by about 2 eV either way. Silica's is 9.9 eV against a measured 8.9 (Afanas'ev and Stesmans, 2000), and MgO's barriers on GaN are 2.3 eV for holes and 0.1 for electrons, against a measured 1.2 and 2.8 (Supardan and colleagues, 2019)."], "quench_ps": 14.1, "partly_crystallised": false, "strongest_bragg_peak_of_the_cations": 0.331, "barriers_ev": {"electrons": 1.527, "holes": -0.415}, "r2scan_gap_at_one_k_point_ev": 1.008, "largest_force_left_ev_angstrom": 0.138, "structure_from_learned_potential": {"lattice_angstrom": [[9.567, 5.524, 0.0], [-9.567, 5.524, 0.0], [0.0, 0.0, 52.27]], "sites_fractional": [["Ga", 0.0023, 0.5029, 0.5317], ["Ga", 0.1656, 0.8512, 0.5369], ["Ga", 0.0178, 0.9944, 0.5368], ["Ga", 0.1678, 0.3393, 0.5385], ["Ga", 0.351, 0.6739, 0.5398], ["Ga", 0.3329, 0.1653, 0.5302], ["Ga", 0.4961, 0.4898, 0.5396], ["Ga", 0.6684, 0.8335, 0.5287], ["Ga", 0.5032, 0.0077, 0.5398], ["Ga", 0.6723, 0.332, 0.5398], ["Ga", 0.8314, 0.6721, 0.5383], ["Ga", 0.8359, 0.157, 0.5401], ["N", 0.1746, 0.6763, 0.5289], ["N", 0.3371, 0.0002, 0.5232], ["N", 0.1679, 0.172, 0.5241], ["N", 0.3365, 0.5026, 0.5253], ["N", 0.5049, 0.8434, 0.524], ["N", 0.5053, 0.33, 0.5243], ["N", 0.66, 0.6598, 0.5247], ["N", 0.8456, 0.9966, 0.5248], ["N", 0.6737, 0.1663, 0.526], ["N", 0.8343, 0.5045, 0.5255], ["N", 0.9947, 0.8243, 0.5222], ["N", 0.9967, 0.3316, 0.5251], ["Ga", 0.1695, 0.6695, 0.4876], ["Ga", 0.3346, 0.999, 0.4861], ["Ga", 0.1655, 0.1677, 0.4864], ["Ga", 0.3343, 0.5003, 0.4881], ["Ga", 0.4983, 0.835, 0.4866], ["Ga", 0.5026, 0.3347, 0.4869], ["Ga", 0.6657, 0.6632, 0.4868], ["Ga", 0.837, 0.0023, 0.4867], ["Ga", 0.6675, 0.1665, 0.4886], ["Ga", 0.8315, 0.5003, 0.4874], ["Ga", 0.9986, 0.8319, 0.4861], ["Ga", 0.9991, 0.3311, 0.4872], ["N", 0.0, 0.5, 0.4748], ["N", 0.1667, 0.8333, 0.4748], ["N", 0.0, 0.0, 0.4748], ["N", 0.1667, 0.3333, 0.4748], ["N", 0.3333, 0.6667, 0.4748], ["N", 0.3333, 0.1667, 0.4748], ["N", 0.5, 0.5, 0.4748], ["N", 0.6667, 0.8333, 0.4748], ["N", 0.5, 0.0, 0.4748], ["N", 0.6667, 0.3333, 0.4748], ["N", 0.8333, 0.6667, 0.4748], ["N", 0.8333, 0.1667, 0.4748], ["Ga", 0.0, 0.5, 0.4374], ["Ga", 0.1667, 0.8333, 0.4374], ["Ga", 0.0, 0.0, 0.4374], ["Ga", 0.1667, 0.3333, 0.4374], ["Ga", 0.3333, 0.6667, 0.4374], ["Ga", 0.3333, 0.1667, 0.4374], ["Ga", 0.5, 0.5, 0.4374], ["Ga", 0.6667, 0.8333, 0.4374], ["Ga", 0.5, 0.0, 0.4374], ["Ga", 0.6667, 0.3333, 0.4374], ["Ga", 0.8333, 0.6667, 0.4374], ["Ga", 0.8333, 0.1667, 0.4374], ["N", 0.1667, 0.6667, 0.4252], ["N", 0.3333, 1.0, 0.4252], ["N", 0.1667, 0.1667, 0.4252], ["N", 0.3333, 0.5, 0.4252], ["N", 0.5, 0.8333, 0.4252], ["N", 0.5, 0.3333, 0.4252], ["N", 0.6667, 0.6667, 0.4252], ["N", 0.8333, 1.0, 0.4252], ["N", 0.6667, 0.1667, 0.4252], ["N", 0.8333, 0.5, 0.4252], ["N", 0.0, 0.8333, 0.4252], ["N", 1.0, 0.3333, 0.4252], ["Ga", 0.1667, 0.6667, 0.3877], ["Ga", 0.3333, 1.0, 0.3877], ["Ga", 0.1667, 0.1667, 0.3877], ["Ga", 0.3333, 0.5, 0.3877], ["Ga", 0.5, 0.8333, 0.3877], ["Ga", 0.5, 0.3333, 0.3877], ["Ga", 0.6667, 0.6667, 0.3877], ["Ga", 0.8333, 1.0, 0.3877], ["Ga", 0.6667, 0.1667, 0.3877], ["Ga", 0.8333, 0.5, 0.3877], ["Ga", 0.0, 0.8333, 0.3877], ["Ga", 1.0, 0.3333, 0.3877], ["N", 0.0, 0.5, 0.3755], ["N", 0.1667, 0.8333, 0.3755], ["N", 0.0, 0.0, 0.3755], ["N", 0.1667, 0.3333, 0.3755], ["N", 0.3333, 0.6667, 0.3755], ["N", 0.3333, 0.1667, 0.3755], ["N", 0.5, 0.5, 0.3755], ["N", 0.6667, 0.8333, 0.3755], ["N", 0.5, 0.0, 0.3755], ["N", 0.6667, 0.3333, 0.3755], ["N", 0.8333, 0.6667, 0.3755], ["N", 0.8333, 0.1667, 0.3755], ["Ga", 0.0, 0.5, 0.338], ["Ga", 0.1667, 0.8333, 0.338], ["Ga", 0.0, 0.0, 0.338], ["Ga", 0.1667, 0.3333, 0.338], ["Ga", 0.3333, 0.6667, 0.338], ["Ga", 0.3333, 0.1667, 0.338], ["Ga", 0.5, 0.5, 0.338], ["Ga", 0.6667, 0.8333, 0.338], ["Ga", 0.5, 0.0, 0.338], ["Ga", 0.6667, 0.3333, 0.338], ["Ga", 0.8333, 0.6667, 0.338], ["Ga", 0.8333, 0.1667, 0.338], ["N", 0.1667, 0.6667, 0.3258], ["N", 0.3333, 1.0, 0.3258], ["N", 0.1667, 0.1667, 0.3258], ["N", 0.3333, 0.5, 0.3258], ["N", 0.5, 0.8333, 0.3258], ["N", 0.5, 0.3333, 0.3258], ["N", 0.6667, 0.6667, 0.3258], ["N", 0.8333, 1.0, 0.3258], ["N", 0.6667, 0.1667, 0.3258], ["N", 0.8333, 0.5, 0.3258], ["N", 0.0, 0.8333, 0.3258], ["N", 1.0, 0.3333, 0.3258], ["H", 0.3333, 1.0, 0.3063], ["H", 0.1667, 0.1667, 0.3063], ["H", 0.3333, 0.5, 0.3063], ["H", 0.5, 0.8333, 0.3063], ["H", 0.6667, 0.6667, 0.3063], ["H", 0.6667, 0.1667, 0.3063], ["H", 0.8333, 0.5, 0.3063], ["H", 0.0, 0.8333, 0.3063], ["H", 1.0, 0.3333, 0.3063], ["Ga", 0.0008, 0.5029, 0.9974], ["Ga", 0.1684, 0.8337, 0.0057], ["Ga", 0.0029, 0.9971, 0.0003], ["Ga", 0.1583, 0.3242, 0.9967], ["Ga", 0.3423, 0.6659, 0.9958], ["Ga", 0.3373, 0.1774, 0.9989], ["Ga", 0.4977, 0.502, 0.0087], ["Ga", 0.6707, 0.8428, 0.9984], ["Ga", 0.4911, 0.9895, 0.9985], ["Ga", 0.669, 0.3339, 0.9985], ["Ga", 0.8242, 0.6594, 0.9985], ["Ga", 0.8304, 0.1669, 0.0089], ["N", 0.1736, 0.6671, 0.0107], ["N", 0.3323, 0.0062, 0.0122], ["N", 0.1668, 0.1667, 0.0122], ["N", 0.3239, 0.4926, 0.0117], ["N", 0.5001, 0.8296, 0.0121], ["N", 0.5057, 0.3373, 0.0134], ["N", 0.6659, 0.6732, 0.0126], ["N", 0.8383, 0.0023, 0.0136], ["N", 0.6587, 0.1613, 0.012], ["N", 0.8347, 0.4995, 0.0119], ["N", 0.9954, 0.8253, 0.0121], ["N", 0.9999, 0.3365, 0.0121], ["Ga", 0.168, 0.6651, 0.0492], ["Ga", 0.3346, 0.0023, 0.0499], ["Ga", 0.1671, 0.1674, 0.0491], ["Ga", 0.3291, 0.4992, 0.0498], ["Ga", 0.4998, 0.8322, 0.0489], ["Ga", 0.5007, 0.3316, 0.0506], ["Ga", 0.6692, 0.6701, 0.0503], ["Ga", 0.8338, 0.9979, 0.0508], ["Ga", 0.6628, 0.166, 0.0502], ["Ga", 0.8338, 0.5, 0.0489], ["Ga", 0.9982, 0.8321, 0.05], ["Ga", 0.003, 0.3365, 0.05], ["N", 0.0, 0.5, 0.0619], ["N", 0.1667, 0.8333, 0.0619], ["N", 0.0, 0.0, 0.0619], ["N", 0.1667, 0.3333, 0.0619], ["N", 0.3333, 0.6667, 0.0619], ["N", 0.3333, 0.1667, 0.0619], ["N", 0.5, 0.5, 0.0619], ["N", 0.6667, 0.8333, 0.0619], ["N", 0.5, 0.0, 0.0619], ["N", 0.6667, 0.3333, 0.0619], ["N", 0.8333, 0.6667, 0.0619], ["N", 0.8333, 0.1667, 0.0619], ["Ga", 0.0, 0.5, 0.0994], ["Ga", 0.1667, 0.8333, 0.0994], ["Ga", 0.0, 0.0, 0.0994], ["Ga", 0.1667, 0.3333, 0.0994], ["Ga", 0.3333, 0.6667, 0.0994], ["Ga", 0.3333, 0.1667, 0.0994], ["Ga", 0.5, 0.5, 0.0994], ["Ga", 0.6667, 0.8333, 0.0994], ["Ga", 0.5, 0.0, 0.0994], ["Ga", 0.6667, 0.3333, 0.0994], ["Ga", 0.8333, 0.6667, 0.0994], ["Ga", 0.8333, 0.1667, 0.0994], ["N", 0.1667, 0.6667, 0.1116], ["N", 0.3333, 1.0, 0.1116], ["N", 0.1667, 0.1667, 0.1116], ["N", 0.3333, 0.5, 0.1116], ["N", 0.5, 0.8333, 0.1116], ["N", 0.5, 0.3333, 0.1116], ["N", 0.6667, 0.6667, 0.1116], ["N", 0.8333, 1.0, 0.1116], ["N", 0.6667, 0.1667, 0.1116], ["N", 0.8333, 0.5, 0.1116], ["N", 0.0, 0.8333, 0.1116], ["N", 1.0, 0.3333, 0.1116], ["Ga", 0.1667, 0.6667, 0.1491], ["Ga", 0.3333, 1.0, 0.1491], ["Ga", 0.1667, 0.1667, 0.1491], ["Ga", 0.3333, 0.5, 0.1491], ["Ga", 0.5, 0.8333, 0.1491], ["Ga", 0.5, 0.3333, 0.1491], ["Ga", 0.6667, 0.6667, 0.1491], ["Ga", 0.8333, 1.0, 0.1491], ["Ga", 0.6667, 0.1667, 0.1491], ["Ga", 0.8333, 0.5, 0.1491], ["Ga", 0.0, 0.8333, 0.1491], ["Ga", 1.0, 0.3333, 0.1491], ["N", 0.0, 0.5, 0.1613], ["N", 0.1667, 0.8333, 0.1613], ["N", 0.0, 0.0, 0.1613], ["N", 0.1667, 0.3333, 0.1613], ["N", 0.3333, 0.6667, 0.1613], ["N", 0.3333, 0.1667, 0.1613], ["N", 0.5, 0.5, 0.1613], ["N", 0.6667, 0.8333, 0.1613], ["N", 0.5, 0.0, 0.1613], ["N", 0.6667, 0.3333, 0.1613], ["N", 0.8333, 0.6667, 0.1613], ["N", 0.8333, 0.1667, 0.1613], ["Ga", 0.0, 0.5, 0.1988], ["Ga", 0.1667, 0.8333, 0.1988], ["Ga", 0.0, 0.0, 0.1988], ["Ga", 0.1667, 0.3333, 0.1988], ["Ga", 0.3333, 0.6667, 0.1988], ["Ga", 0.3333, 0.1667, 0.1988], ["Ga", 0.5, 0.5, 0.1988], ["Ga", 0.6667, 0.8333, 0.1988], ["Ga", 0.5, 0.0, 0.1988], ["Ga", 0.6667, 0.3333, 0.1988], ["Ga", 0.8333, 0.6667, 0.1988], ["Ga", 0.8333, 0.1667, 0.1988], ["N", 0.1667, 0.6667, 0.211], ["N", 0.3333, 1.0, 0.211], ["N", 0.1667, 0.1667, 0.211], ["N", 0.3333, 0.5, 0.211], ["N", 0.5, 0.8333, 0.211], ["N", 0.5, 0.3333, 0.211], ["N", 0.6667, 0.6667, 0.211], ["N", 0.8333, 1.0, 0.211], ["N", 0.6667, 0.1667, 0.211], ["N", 0.8333, 0.5, 0.211], ["N", 0.0, 0.8333, 0.211], ["N", 1.0, 0.3333, 0.211], ["H", 0.3333, 1.0, 0.2305], ["H", 0.1667, 0.1667, 0.2305], ["H", 0.3333, 0.5, 0.2305], ["H", 0.5, 0.8333, 0.2305], ["H", 0.6667, 0.6667, 0.2305], ["H", 0.6667, 0.1667, 0.2305], ["H", 0.8333, 0.5, 0.2305], ["H", 0.0, 0.8333, 0.2305], ["H", 1.0, 0.3333, 0.2305], ["O", 0.4678, 0.0609, 0.7912], ["Ca", 0.024, 0.1843, 0.601], ["O", 0.1284, 0.2494, 0.7366], ["Ca", 0.7121, 0.82, 0.7637], ["O", 0.7521, 0.3648, 0.785], ["O", 0.5875, 0.938, 0.6255], ["Sr", 0.6333, 0.5227, 0.8178], ["O", 0.5344, 0.8291, 0.7824], ["O", 0.1536, 0.341, 0.5722], ["O", 0.7726, 0.2626, 0.8555], ["O", 0.6937, 0.344, 0.574], ["O", 0.7719, 0.6324, 0.9651], ["Sr", 0.9395, 0.1985, 0.838], ["O", 0.3623, 0.2302, 0.9656], ["Ca", 0.6675, 0.8538, 0.8195], ["O", 0.113, 0.2919, 0.9624], ["O", 0.7814, 0.7487, 0.7973], ["Sr", 0.1247, 0.657, 0.7174], ["O", 0.4737, 0.0222, 0.5735], ["Ca", 0.44, 0.0512, 0.7111], ["O", 0.6641, 0.3292, 0.9642], ["Sr", 0.1119, 0.0782, 0.8807], ["O", 0.9173, 0.63, 0.7412], ["O", 0.9079, 0.2425, 0.6329], ["O", 0.3712, 0.6348, 0.9625], ["Sr", 0.2621, 0.5259, 0.8548], ["Ca", 0.7103, 0.6173, 0.8889], ["O", 0.7193, 0.5239, 0.6787], ["O", 0.4675, 0.2317, 0.8396], ["Sr", 0.1429, 0.3748, 0.6593], ["O", 0.1375, 0.9692, 0.5623], ["O", 0.7173, 0.8519, 0.6811], ["Ca", 0.8881, 0.109, 0.9515], ["Sr", 0.1503, 0.7079, 0.6492], ["O", 0.239, 0.6129, 0.7519], ["O", 0.2383, 0.254, 0.6219], ["Sr", 0.5399, 0.459, 0.9471], ["Sr", 0.5586, 0.205, 0.8804], ["O", 0.4811, 0.6145, 0.8319], ["Ca", 0.4502, 0.0279, 0.6504], ["O", 0.2766, 0.0673, 0.9127], ["Sr", 0.7045, 0.1744, 0.6018], ["O", 0.3725, 0.474, 0.6808], ["O", 0.6447, 0.0423, 0.7252], ["Sr", 0.024, 0.8392, 0.767], ["O", 0.7991, 0.5948, 0.8521], ["Sr", 0.48, 0.7041, 0.6547], ["Ca", 0.8458, 0.8175, 0.9379], ["Ca", 0.8296, 0.0298, 0.6507], ["O", 0.4234, 0.7068, 0.572], ["O", 0.8313, 0.7165, 0.572], ["Ca", 0.6995, 0.5214, 0.5964], ["O", 0.3999, 0.8542, 0.6846], ["O", 0.0487, 0.516, 0.6788], ["O", 0.5769, 0.2503, 0.633], ["O", 0.6476, 0.7479, 0.9132], ["O", 0.5938, 0.6519, 0.7353], ["O", 0.0113, 0.5127, 0.963], ["Ca", 0.3068, 0.2863, 0.8244], ["Sr", 0.1831, 0.0994, 0.7117], ["Sr", 0.3718, 0.5727, 0.7878], ["O", 0.4561, 0.273, 0.7257], ["Sr", 0.0179, 0.522, 0.7834], ["Sr", 0.3607, 0.1709, 0.7679], ["O", 0.8173, 0.0775, 0.7992], ["Sr", 0.0479, 0.1858, 0.7791], ["Sr", 0.7958, 0.7148, 0.71], ["O", 0.4937, 0.4422, 0.5727], ["O", 0.6386, 0.4061, 0.9102], ["Sr", 0.3496, 0.4602, 0.7262], ["O", 0.1797, 0.2869, 0.8585], ["O", 0.91, 0.9369, 0.7393], ["Sr", 0.3479, 0.4944, 0.5998], ["Ca", 0.3825, 0.835, 0.6009], ["O", 0.5974, 0.0276, 0.9106], ["Sr", 0.2885, 0.9727, 0.8241], ["Ca", 0.8375, 0.5059, 0.9403], ["Ca", 0.1654, 0.0726, 0.6467], ["O", 0.253, 0.9364, 0.6229], ["O", 0.9214, 0.6337, 0.6259], ["Ca", 0.5555, 0.8294, 0.7096], ["O", 0.9992, 0.9834, 0.9661], ["O", 0.8393, 0.9513, 0.8541], ["Ca", 0.1707, 0.1309, 0.9418], ["O", 0.1685, 0.0834, 0.8013], ["O", 0.6037, 0.6378, 0.6207], ["Sr", 0.1724, 0.4986, 0.9361], ["O", 0.4441, 0.9455, 0.9657], ["Sr", 0.6699, 0.1008, 0.7695], ["O", 0.1476, 0.5773, 0.8925], ["O", 0.1429, 0.8969, 0.8611], ["Sr", 0.4016, 0.1921, 0.5968], ["O", 0.9296, 0.9476, 0.6214], ["O", 0.3391, 0.1072, 0.6767], ["Sr", 0.8986, 0.1093, 0.7139], ["Ca", 0.4921, 0.3577, 0.6745], ["Sr", 0.6937, 0.8388, 0.5932], ["Ca", 0.5285, 0.8342, 0.9393], ["Sr", 0.8296, 0.4157, 0.654], ["O", 0.2825, 0.6338, 0.6279], ["Ca", 0.0236, 0.8327, 0.5995], ["Sr", 0.1622, 0.8128, 0.9003], ["O", 0.1462, 0.7635, 0.7974], ["Sr", 0.9455, 0.8206, 0.8337], ["Sr", 0.9101, 0.4942, 0.8739], ["Sr", 0.4901, 0.1304, 0.9388], ["Sr", 0.7883, 0.714, 0.6492], ["Ca", 0.7437, 0.9615, 0.8919], ["O", 0.4438, 0.3995, 0.7858], ["O", 0.1321, 0.404, 0.8086], ["O", 0.9145, 0.6859, 0.9115], ["O", 0.9475, 0.0527, 0.9164], ["Ca", 0.3366, 0.8373, 0.7703], ["O", 0.0346, 0.1161, 0.6765], ["O", 0.8285, 0.0971, 0.5729], ["Ca", 0.6425, 0.2301, 0.8184], ["O", 0.2532, 0.9397, 0.7392], ["O", 0.709, 0.9004, 0.9654], ["Sr", 0.6653, 0.4581, 0.7513]]}, "structure_after_r2scan": {"lattice_angstrom": [[9.567, 5.524, 0.0], [-9.567, 5.524, 0.0], [0.0, 0.0, 52.27]], "sites_fractional": [["Ga", 0.9996, 0.5006, 0.5326], ["Ga", 0.1642, 0.8509, 0.5371], ["Ga", 0.0158, 0.9935, 0.537], ["Ga", 0.1655, 0.3375, 0.5387], ["Ga", 0.3494, 0.6721, 0.5398], ["Ga", 0.3322, 0.1644, 0.5315], ["Ga", 0.4937, 0.4872, 0.5398], ["Ga", 0.6672, 0.8324, 0.5298], ["Ga", 0.5004, 0.0061, 0.5394], ["Ga", 0.6728, 0.3321, 0.5395], ["Ga", 0.83, 0.6702, 0.5384], ["Ga", 0.8331, 0.1557, 0.5399], ["N", 0.1725, 0.6746, 0.5288], ["N", 0.3348, 0.9995, 0.5231], ["N", 0.1672, 0.1708, 0.5242], ["N", 0.3346, 0.5008, 0.5253], ["N", 0.5039, 0.8421, 0.524], ["N", 0.5043, 0.3287, 0.5243], ["N", 0.6581, 0.6587, 0.5248], ["N", 0.844, 0.9954, 0.5246], ["N", 0.6715, 0.165, 0.5257], ["N", 0.8343, 0.5047, 0.5249], ["N", 0.9935, 0.8241, 0.5222], ["N", 0.9949, 0.3304, 0.525], ["Ga", 0.1691, 0.6694, 0.4882], ["Ga", 0.3343, 0.9993, 0.4864], ["Ga", 0.1658, 0.1677, 0.4869], ["Ga", 0.3341, 0.5, 0.4883], ["Ga", 0.4986, 0.8351, 0.4869], ["Ga", 0.5022, 0.3341, 0.4872], ["Ga", 0.6653, 0.6632, 0.4872], ["Ga", 0.8367, 0.0017, 0.4871], ["Ga", 0.6673, 0.1665, 0.4886], ["Ga", 0.8319, 0.5006, 0.4875], ["Ga", 0.9986, 0.8318, 0.4863], ["Ga", 0.9989, 0.3312, 0.4875], ["N", 0.0, 0.5, 0.4748], ["N", 0.1667, 0.8333, 0.4748], ["N", 0.0, 0.0, 0.4748], ["N", 0.1667, 0.3333, 0.4748], ["N", 0.3333, 0.6667, 0.4748], ["N", 0.3333, 0.1667, 0.4748], ["N", 0.5, 0.5, 0.4748], ["N", 0.6667, 0.8333, 0.4748], ["N", 0.5, 0.0, 0.4748], ["N", 0.6667, 0.3333, 0.4748], ["N", 0.8333, 0.6667, 0.4748], ["N", 0.8333, 0.1667, 0.4748], ["Ga", 0.0, 0.5, 0.4374], ["Ga", 0.1667, 0.8333, 0.4374], ["Ga", 0.0, 0.0, 0.4374], ["Ga", 0.1667, 0.3333, 0.4374], ["Ga", 0.3333, 0.6667, 0.4374], ["Ga", 0.3333, 0.1667, 0.4374], ["Ga", 0.5, 0.5, 0.4374], ["Ga", 0.6667, 0.8333, 0.4374], ["Ga", 0.5, 0.0, 0.4374], ["Ga", 0.6667, 0.3333, 0.4374], ["Ga", 0.8333, 0.6667, 0.4374], ["Ga", 0.8333, 0.1667, 0.4374], ["N", 0.1667, 0.6667, 0.4252], ["N", 0.3333, 1.0, 0.4252], ["N", 0.1667, 0.1667, 0.4252], ["N", 0.3333, 0.5, 0.4252], ["N", 0.5, 0.8333, 0.4252], ["N", 0.5, 0.3333, 0.4252], ["N", 0.6667, 0.6667, 0.4252], ["N", 0.8333, 1.0, 0.4252], ["N", 0.6667, 0.1667, 0.4252], ["N", 0.8333, 0.5, 0.4252], ["N", 0.0, 0.8333, 0.4252], ["N", 1.0, 0.3333, 0.4252], ["Ga", 0.1667, 0.6667, 0.3877], ["Ga", 0.3333, 1.0, 0.3877], ["Ga", 0.1667, 0.1667, 0.3877], ["Ga", 0.3333, 0.5, 0.3877], ["Ga", 0.5, 0.8333, 0.3877], ["Ga", 0.5, 0.3333, 0.3877], ["Ga", 0.6667, 0.6667, 0.3877], ["Ga", 0.8333, 1.0, 0.3877], ["Ga", 0.6667, 0.1667, 0.3877], ["Ga", 0.8333, 0.5, 0.3877], ["Ga", 0.0, 0.8333, 0.3877], ["Ga", 1.0, 0.3333, 0.3877], ["N", 0.0, 0.5, 0.3755], ["N", 0.1667, 0.8333, 0.3755], ["N", 0.0, 0.0, 0.3755], ["N", 0.1667, 0.3333, 0.3755], ["N", 0.3333, 0.6667, 0.3755], ["N", 0.3333, 0.1667, 0.3755], ["N", 0.5, 0.5, 0.3755], ["N", 0.6667, 0.8333, 0.3755], ["N", 0.5, 0.0, 0.3755], ["N", 0.6667, 0.3333, 0.3755], ["N", 0.8333, 0.6667, 0.3755], ["N", 0.8333, 0.1667, 0.3755], ["Ga", 0.0, 0.5, 0.338], ["Ga", 0.1667, 0.8333, 0.338], ["Ga", 0.0, 0.0, 0.338], ["Ga", 0.1667, 0.3333, 0.338], ["Ga", 0.3333, 0.6667, 0.338], ["Ga", 0.3333, 0.1667, 0.338], ["Ga", 0.5, 0.5, 0.338], ["Ga", 0.6667, 0.8333, 0.338], ["Ga", 0.5, 0.0, 0.338], ["Ga", 0.6667, 0.3333, 0.338], ["Ga", 0.8333, 0.6667, 0.338], ["Ga", 0.8333, 0.1667, 0.338], ["N", 0.1667, 0.6667, 0.3258], ["N", 0.3333, 1.0, 0.3258], ["N", 0.1667, 0.1667, 0.3258], ["N", 0.3333, 0.5, 0.3258], ["N", 0.5, 0.8333, 0.3258], ["N", 0.5, 0.3333, 0.3258], ["N", 0.6667, 0.6667, 0.3258], ["N", 0.8333, 1.0, 0.3258], ["N", 0.6667, 0.1667, 0.3258], ["N", 0.8333, 0.5, 0.3258], ["N", 0.0, 0.8333, 0.3258], ["N", 1.0, 0.3333, 0.3258], ["H", 0.3333, 1.0, 0.3063], ["H", 0.1667, 0.1667, 0.3063], ["H", 0.3333, 0.5, 0.3063], ["H", 0.5, 0.8333, 0.3063], ["H", 0.6667, 0.6667, 0.3063], ["H", 0.6667, 0.1667, 0.3063], ["H", 0.8333, 0.5, 0.3063], ["H", 0.0, 0.8333, 0.3063], ["H", 1.0, 0.3333, 0.3063], ["Ga", 0.9999, 0.5054, 0.9974], ["Ga", 0.1702, 0.8349, 0.0045], ["Ga", 0.003, 0.9974, 0.9998], ["Ga", 0.1582, 0.3251, 0.9962], ["Ga", 0.34, 0.664, 0.996], ["Ga", 0.3373, 0.1795, 0.9982], ["Ga", 0.4993, 0.5024, 0.0072], ["Ga", 0.6693, 0.8435, 0.9987], ["Ga", 0.4886, 0.9892, 0.9986], ["Ga", 0.6705, 0.3327, 0.9976], ["Ga", 0.821, 0.6581, 0.9981], ["Ga", 0.8303, 0.1673, 0.0085], ["N", 0.1735, 0.6678, 0.0109], ["N", 0.3311, 0.0082, 0.0123], ["N", 0.1666, 0.1676, 0.0119], ["N", 0.325, 0.4917, 0.0117], ["N", 0.498, 0.8292, 0.0122], ["N", 0.5073, 0.3378, 0.0128], ["N", 0.6652, 0.6744, 0.0128], ["N", 0.8387, 0.003, 0.0136], ["N", 0.6582, 0.16, 0.0122], ["N", 0.8333, 0.4996, 0.0118], ["N", 0.9954, 0.8248, 0.0115], ["N", 0.9996, 0.3379, 0.0118], ["Ga", 0.168, 0.6656, 0.049], ["Ga", 0.3341, 0.0025, 0.0497], ["Ga", 0.1672, 0.1675, 0.0488], ["Ga", 0.3297, 0.499, 0.0494], ["Ga", 0.4995, 0.8322, 0.0489], ["Ga", 0.5009, 0.3319, 0.05], ["Ga", 0.6686, 0.6697, 0.0501], ["Ga", 0.8339, 0.9981, 0.0506], ["Ga", 0.6626, 0.1658, 0.05], ["Ga", 0.8334, 0.5, 0.0487], ["Ga", 0.9983, 0.8318, 0.0494], ["Ga", 0.0032, 0.3368, 0.0496], ["N", 0.0, 0.5, 0.0619], ["N", 0.1667, 0.8333, 0.0619], ["N", 0.0, 0.0, 0.0619], ["N", 0.1667, 0.3333, 0.0619], ["N", 0.3333, 0.6667, 0.0619], ["N", 0.3333, 0.1667, 0.0619], ["N", 0.5, 0.5, 0.0619], ["N", 0.6667, 0.8333, 0.0619], ["N", 0.5, 0.0, 0.0619], ["N", 0.6667, 0.3333, 0.0619], ["N", 0.8333, 0.6667, 0.0619], ["N", 0.8333, 0.1667, 0.0619], ["Ga", 0.0, 0.5, 0.0994], ["Ga", 0.1667, 0.8333, 0.0994], ["Ga", 0.0, 0.0, 0.0994], ["Ga", 0.1667, 0.3333, 0.0994], ["Ga", 0.3333, 0.6667, 0.0994], ["Ga", 0.3333, 0.1667, 0.0994], ["Ga", 0.5, 0.5, 0.0994], ["Ga", 0.6667, 0.8333, 0.0994], ["Ga", 0.5, 0.0, 0.0994], ["Ga", 0.6667, 0.3333, 0.0994], ["Ga", 0.8333, 0.6667, 0.0994], ["Ga", 0.8333, 0.1667, 0.0994], ["N", 0.1667, 0.6667, 0.1116], ["N", 0.3333, 1.0, 0.1116], ["N", 0.1667, 0.1667, 0.1116], ["N", 0.3333, 0.5, 0.1116], ["N", 0.5, 0.8333, 0.1116], ["N", 0.5, 0.3333, 0.1116], ["N", 0.6667, 0.6667, 0.1116], ["N", 0.8333, 1.0, 0.1116], ["N", 0.6667, 0.1667, 0.1116], ["N", 0.8333, 0.5, 0.1116], ["N", 0.0, 0.8333, 0.1116], ["N", 1.0, 0.3333, 0.1116], ["Ga", 0.1667, 0.6667, 0.1491], ["Ga", 0.3333, 1.0, 0.1491], ["Ga", 0.1667, 0.1667, 0.1491], ["Ga", 0.3333, 0.5, 0.1491], ["Ga", 0.5, 0.8333, 0.1491], ["Ga", 0.5, 0.3333, 0.1491], ["Ga", 0.6667, 0.6667, 0.1491], ["Ga", 0.8333, 1.0, 0.1491], ["Ga", 0.6667, 0.1667, 0.1491], ["Ga", 0.8333, 0.5, 0.1491], ["Ga", 0.0, 0.8333, 0.1491], ["Ga", 1.0, 0.3333, 0.1491], ["N", 0.0, 0.5, 0.1613], ["N", 0.1667, 0.8333, 0.1613], ["N", 0.0, 0.0, 0.1613], ["N", 0.1667, 0.3333, 0.1613], ["N", 0.3333, 0.6667, 0.1613], ["N", 0.3333, 0.1667, 0.1613], ["N", 0.5, 0.5, 0.1613], ["N", 0.6667, 0.8333, 0.1613], ["N", 0.5, 0.0, 0.1613], ["N", 0.6667, 0.3333, 0.1613], ["N", 0.8333, 0.6667, 0.1613], ["N", 0.8333, 0.1667, 0.1613], ["Ga", 0.0, 0.5, 0.1988], ["Ga", 0.1667, 0.8333, 0.1988], ["Ga", 0.0, 0.0, 0.1988], ["Ga", 0.1667, 0.3333, 0.1988], ["Ga", 0.3333, 0.6667, 0.1988], ["Ga", 0.3333, 0.1667, 0.1988], ["Ga", 0.5, 0.5, 0.1988], ["Ga", 0.6667, 0.8333, 0.1988], ["Ga", 0.5, 0.0, 0.1988], ["Ga", 0.6667, 0.3333, 0.1988], ["Ga", 0.8333, 0.6667, 0.1988], ["Ga", 0.8333, 0.1667, 0.1988], ["N", 0.1667, 0.6667, 0.211], ["N", 0.3333, 1.0, 0.211], ["N", 0.1667, 0.1667, 0.211], ["N", 0.3333, 0.5, 0.211], ["N", 0.5, 0.8333, 0.211], ["N", 0.5, 0.3333, 0.211], ["N", 0.6667, 0.6667, 0.211], ["N", 0.8333, 1.0, 0.211], ["N", 0.6667, 0.1667, 0.211], ["N", 0.8333, 0.5, 0.211], ["N", 0.0, 0.8333, 0.211], ["N", 1.0, 0.3333, 0.211], ["H", 0.3333, 1.0, 0.2305], ["H", 0.1667, 0.1667, 0.2305], ["H", 0.3333, 0.5, 0.2305], ["H", 0.5, 0.8333, 0.2305], ["H", 0.6667, 0.6667, 0.2305], ["H", 0.6667, 0.1667, 0.2305], ["H", 0.8333, 0.5, 0.2305], ["H", 0.0, 0.8333, 0.2305], ["H", 1.0, 0.3333, 0.2305], ["O", 0.4338, 0.051, 0.7913], ["Ca", 0.011, 0.1836, 0.6014], ["O", 0.0911, 0.2406, 0.7343], ["Ca", 0.6801, 0.8182, 0.7655], ["O", 0.7178, 0.3439, 0.7844], ["O", 0.5759, 0.932, 0.6249], ["Sr", 0.577, 0.5037, 0.8218], ["O", 0.4923, 0.8108, 0.7842], ["O", 0.146, 0.3391, 0.5721], ["O", 0.7183, 0.2286, 0.8547], ["O", 0.7111, 0.3545, 0.5729], ["O", 0.753, 0.6236, 0.9655], ["Sr", 0.8915, 0.1709, 0.8359], ["O", 0.3612, 0.2364, 0.965], ["Ca", 0.622, 0.8313, 0.8202], ["O", 0.1082, 0.2926, 0.9622], ["O", 0.728, 0.7184, 0.7982], ["Sr", 0.0832, 0.6373, 0.7176], ["O", 0.4655, 0.0214, 0.5727], ["Ca", 0.4069, 0.0289, 0.7104], ["O", 0.6772, 0.3155, 0.9637], ["Sr", 0.0693, 0.0574, 0.8799], ["O", 0.8845, 0.6164, 0.7424], ["O", 0.8917, 0.2367, 0.6326], ["O", 0.3637, 0.6268, 0.9629], ["Sr", 0.2064, 0.501, 0.8535], ["Ca", 0.7041, 0.6278, 0.8886], ["O", 0.6982, 0.5196, 0.6791], ["O", 0.4232, 0.2267, 0.8395], ["Sr", 0.1212, 0.3659, 0.6604], ["O", 0.1361, 0.9687, 0.5625], ["O", 0.6962, 0.8481, 0.6816], ["Ca", 0.8811, 0.1093, 0.9518], ["Sr", 0.1398, 0.7037, 0.6496], ["O", 0.2041, 0.5996, 0.7517], ["O", 0.2195, 0.249, 0.6221], ["Sr", 0.5258, 0.478, 0.9429], ["Sr", 0.495, 0.1892, 0.8801], ["O", 0.432, 0.6015, 0.8335], ["Ca", 0.4353, 0.0285, 0.6501], ["O", 0.2708, 0.0753, 0.9105], ["Sr", 0.6926, 0.1707, 0.6012], ["O", 0.3518, 0.4791, 0.6822], ["O", 0.6059, 0.0189, 0.7261], ["Sr", 0.998, 0.8311, 0.7663], ["O", 0.7663, 0.5735, 0.8522], ["Sr", 0.4644, 0.7006, 0.6543], ["Ca", 0.8289, 0.8164, 0.9388], ["Ca", 0.8098, 0.0238, 0.65], ["O", 0.4223, 0.7049, 0.5718], ["O", 0.826, 0.7125, 0.5718], ["Ca", 0.6916, 0.5149, 0.5969], ["O", 0.3747, 0.8469, 0.6824], ["O", 0.0255, 0.508, 0.6779], ["O", 0.5645, 0.243, 0.63], ["O", 0.6202, 0.7281, 0.9161], ["O", 0.5637, 0.6497, 0.7358], ["O", 0.0105, 0.5284, 0.9632], ["Ca", 0.2526, 0.2648, 0.8227], ["Sr", 0.1596, 0.0973, 0.7115], ["Sr", 0.3321, 0.5593, 0.7885], ["O", 0.4229, 0.278, 0.7256], ["Sr", 0.9801, 0.5054, 0.7822], ["Sr", 0.3321, 0.1613, 0.7672], ["O", 0.7816, 0.0435, 0.797], ["Sr", 0.0086, 0.1628, 0.7763], ["Sr", 0.7655, 0.7052, 0.7116], ["O", 0.4831, 0.4305, 0.5726], ["O", 0.6303, 0.4075, 0.9092], ["Sr", 0.3135, 0.4554, 0.7277], ["O", 0.1261, 0.2611, 0.8573], ["O", 0.8811, 0.9281, 0.7404], ["Sr", 0.3403, 0.4899, 0.6004], ["Ca", 0.3735, 0.8317, 0.6005], ["O", 0.5601, 0.0033, 0.9112], ["Sr", 0.2509, 0.957, 0.823], ["Ca", 0.8308, 0.509, 0.9399], ["Ca", 0.1468, 0.0677, 0.6472], ["O", 0.2399, 0.9342, 0.6224], ["O", 0.905, 0.6314, 0.6262], ["Ca", 0.5208, 0.8086, 0.7094], ["O", 0.9961, 0.9841, 0.9657], ["O", 0.8013, 0.9244, 0.8552], ["Ca", 0.1679, 0.1323, 0.9409], ["O", 0.131, 0.0622, 0.7989], ["O", 0.5924, 0.6332, 0.6203], ["Sr", 0.1592, 0.4987, 0.9357], ["O", 0.425, 0.94, 0.9667], ["Sr", 0.6377, 0.0909, 0.7698], ["O", 0.0988, 0.5539, 0.8936], ["O", 0.109, 0.8838, 0.8603], ["Sr", 0.3781, 0.1813, 0.5982], ["O", 0.9153, 0.9437, 0.6211], ["O", 0.3223, 0.106, 0.6766], ["Sr", 0.8598, 0.0856, 0.7125], ["Ca", 0.4696, 0.3578, 0.6814], ["Sr", 0.6848, 0.8349, 0.5937], ["Ca", 0.5122, 0.8287, 0.9404], ["Sr", 0.8072, 0.4103, 0.6538], ["O", 0.2714, 0.6332, 0.6264], ["Ca", 0.0126, 0.8295, 0.6003], ["Sr", 0.1366, 0.7996, 0.8987], ["O", 0.1101, 0.748, 0.797], ["Sr", 0.9084, 0.7944, 0.8316], ["Sr", 0.8518, 0.4514, 0.8752], ["Sr", 0.4867, 0.1308, 0.9389], ["Sr", 0.7727, 0.71, 0.65], ["Ca", 0.7107, 0.95, 0.8922], ["O", 0.4054, 0.3858, 0.7866], ["O", 0.0921, 0.3801, 0.8078], ["O", 0.8981, 0.695, 0.9129], ["O", 0.9186, 0.0405, 0.9166], ["Ca", 0.3041, 0.8236, 0.77], ["O", 0.0126, 0.1072, 0.6759], ["O", 0.8197, 0.0915, 0.5724], ["Ca", 0.5981, 0.2215, 0.8184], ["O", 0.2226, 0.9296, 0.7385], ["O", 0.7002, 0.9031, 0.9659], ["Sr", 0.6307, 0.4606, 0.7554]]}, "definitions": "The barrier for holes is the channel's valence edge less the insulator's, and that for electrons is the insulator's conduction edge less the channel's. By our own rule, the glass's valence edge passes over one filled level for every 20 anions, which in oxides usually puts it 0.2 to 0.7 eV under the highest, and with nitrogen can put it further. Its conduction edge passes over up to as many empty levels that are spread over fewer than ten atoms.", "run_times": ["r²SCAN and HSE06 on the channel's crystal (4 atoms): 11 s on 16 vCPUs (Intel Xeon).", "melt, quench and vibrations of the glass with PET-MAD, 6 runs (104 atoms): 2,603 to 2,677 s each on 4 vCPUs (AMD EPYC).", "r²SCAN relaxation of the glass in the DFT code, 6 runs (104 atoms): 153 to 1,244 s each on 16 vCPUs (AMD EPYC, Intel Xeon).", "levels of the glass in the DFT code, once with HSE06 and twice with dielectric-dependent PBE0, 6 runs (104 atoms): 295 to 1,127 s each on 16 vCPUs (AMD EPYC, Intel Xeon).", "melt and quench of the insulator on the channel with PET-MAD, 10 runs (287 atoms): 1,364 to 3,311 s each on 16 vCPUs (AMD EPYC).", "r²SCAN relaxation of the stack in the DFT code, 10 runs (377 atoms): 478 to 1,811 s each on 16 vCPUs (AMD EPYC, Intel Xeon)."]}